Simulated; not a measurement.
{"formula": "Ca2HfO4", "space_group": "Pbam", "property": "point defect", "of": {"defect": "interstitial O"}, "method": {"name": "HSE06 supercell at one k-point, with the atoms held where r²SCAN left them after a search in PBEsol, and corrected for its size", "program": "VASP 6.6.1, with our DFT code for the band gap and the permittivities, and pydefect 0.10.1 for the correction", "known_error": "This sort of defect wasn't checked systematically, but donors' levels deeper than 0.1 eV were 0.3 eV from measured ones on average, and anion vacancies' 0.5 eV."}, "notes": ["Charges from +2 to −2 were calculated, in a supercell of 84 atoms whose images lie 11.3 Å apart. There, at one mean-value k-point, away from Γ, VASP relaxed 18 defect structures with PBEsol, and then, with r²SCAN, the best at each charge that the defect held. A relaxation stops, often at its first step in the second functional, once it is predicted to gain under 4 meV more in the first or 8 meV in the second, and that gain is counted. One that runs out of steps may have up to 50 meV left. The size correction (after Kumagai and Oba) uses a static permittivity of 12 to 23 by axis.", "Only its likeliest places were calculated, so a lower one may have been missed.", "The remaining notes are on the crystal's structure and ground state.", "The gap in r²SCAN is typically 20 to 30% too narrow, by our tests."], "caution": "Some of these results are doubtful; see the notes after them.", "structure": {"cell": {"a": 5.709, "b": 9.847, "c": 3.263}, "sites": [["Ca", "4g", 0.0668, 0.3195, 0], ["Hf", "2b", 0, 0, 0.5], ["O", "4g", 0.2278, 0.0444, 0], ["O", "4h", 0.1378, 0.8065, 0.5]], "relaxed_in": "r²SCAN", "starting_structure": "a calculated one from the Materials Project"}, "values": {"stable_charges": null, "transition_levels": null}, "ground_state": {"method": "r²SCAN", "program": "our DFT code", "energy_above_hull_meV_per_atom": 3, "magnetic_order": "none"}, "notes_on_the_results": {"notes": ["VASP then ran HSE06 on five of the defect's structures and on the perfect cell, with the atoms held. Those are the states that were stable in r²SCAN or might become so, and the hybrid hasn't tested any other charge. The valence-band top is the perfect cell's highest level, moved by r²SCAN's step from its k-point to the true top, and the gap of 5.5 eV is HSE06's by our DFT code. These values leave out spin–orbit coupling, which hardly changes the ground state's gap.", "Its levels in HSE06 aren't settled, since not every run finished soundly.", "Counting from the valence-band top, the study from r²SCAN's energies, in the same gap, has (+2/+1) at 0.20 eV; (+1/0) at 0.96 eV; (0/−1) at 2.26 eV; (−1/−2) at 2.29 eV. Not all of that study's levels are settled.", "These further numbers aren't settled. By HSE06's own states, at +1, 0, −1 and −2, (+1/0) lies 0.83 eV above the valence-band top, and (0/−2) lies 2.40 eV above the valence-band top.", "The remaining notes are on the crystal's structure and ground state.", "Learned potentials relaxed some other structures of this formula and put them higher, and DFT didn't calculate them, so one may still be lower."]}, "run_times": {"this_property": ["Our DFT code, r²SCAN single point (14 atoms, 60 k-points): 6 s on 4 vCPUs (AMD EPYC).", "Our DFT code, HSE06 single point with band energies (14 atoms, 30 k-points, bands at 2 k-points): 39 s on 16 vCPUs (AMD EPYC).", "Our DFT code, r²SCAN single point with band energies (14 atoms, 135 k-points, bands at 4 k-points): 11 s on 4 vCPUs (AMD EPYC).", "Our DFT code, r²SCAN DFPT Γ-point phonons, permittivity and Born charges with their ground state (14 atoms, 60 k-points, further k-points of its own for the field's response): 1.9 min on 4 vCPUs (Intel Xeon 6975P-C).", "pydefect, finite-size charge corrections, 18 runs: 2 to 4 s each on 4 vCPUs, summing to 43 s.", "Its runs, timed or not, include those on the perfect crystal, and the semilocal search for the defect's structures."]}}